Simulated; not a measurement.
{"formula": "Y2Ir4InSi3", "space_group": "P-4m2", "property": "electric field gradients and quadrupole couplings", "method": {"name": "r²SCAN", "program": "dft", "known_error": "These runs use's own PAW data, which differ from the ground state's."}, "notes": ["The gradients are for atoms at rest. Vzz is the tensor's principal value of largest size. A coupling is the size of eQVzz/h, for the isotope's tabulated quadrupole moment Q (Stone, IAEA, INDC(NDS)-0833, 2021). A site's number counts its element's sites in the structure's order.", "Spin–orbit coupling is left out, which can move the gradients at and beside Ir and In. In our tests it moved some heavy elements' by next to nothing, and Bi's in Bi₂Se₃ by over half."], "caution": "Some of these results are doubtful; see the notes after them.", "values": {"sites": {"Y": {"Vzz_1e21_V_per_m2": 5.36, "asymmetry": 0.09}, "Ir1": {"Vzz_1e21_V_per_m2": 12.7, "asymmetry": 0.0, "Vzz_axis": "along c", "isotope": "191Ir", "quadrupole_coupling_size_MHz": 251, "highest_NQR_line_MHz": 125}, "Ir2": {"Vzz_1e21_V_per_m2": 12.6, "asymmetry": 0.0, "Vzz_axis": "along c", "isotope": "191Ir", "quadrupole_coupling_size_MHz": 250, "highest_NQR_line_MHz": 125}, "Ir3": {"Vzz_1e21_V_per_m2": 11.0, "asymmetry": 0.39, "Vzz_axis": "at right angles to c", "isotope": "191Ir", "quadrupole_coupling_size_MHz": 216, "highest_NQR_line_MHz": 111}, "In": {"Vzz_1e21_V_per_m2": -6.61, "asymmetry": 0.0, "isotope": "115In", "quadrupole_coupling_size_MHz": 123, "highest_NQR_line_MHz": 20.6}, "Si1": {"Vzz_1e21_V_per_m2": -0.59, "asymmetry": 0.0}, "Si2": {"Vzz_1e21_V_per_m2": -2.78, "asymmetry": 0.07}}}, "structure": {"cell": {"a": 4.123, "c": 10.321}, "sites": [["Y", "2g", 0, 0.5, 0.2421], ["Ir", "1a", 0, 0, 0], ["Ir", "1b", 0.5, 0.5, 0], ["Ir", "2g", 0, 0.5, 0.6521], ["In", "1c", 0.5, 0.5, 0.5], ["Si", "1d", 0, 0, 0.5], ["Si", "2g", 0, 0.5, 0.8767]], "relaxed_in": "r²SCAN", "starting_structure": "a guess, made by putting other elements into a known structure and scaling its cell"}, "ground_state": {"method": "r²SCAN", "program": "dft", "energy_above_hull_meV_per_atom": 91, "magnetic_order": "none"}, "notes_on_the_results": {"notes": ["By Löwdin's projections in the DFT code, Ir1's d orbitals hold 8.12 electrons, and dxy + dx²−y² − (dxz + dyz)/2 − dz² is −0.22, with z along the axis of Vzz; Ir2's d orbitals hold 8.12 electrons, and dxy + dx²−y² − (dxz + dyz)/2 − dz² is −0.20, with z along the axis of Vzz; Ir3's d orbitals hold 8.22 electrons, and dxy + dx²−y² − (dxz + dyz)/2 − dz² is −0.07, with z along the axis of Vzz. These counts move charge from anions to cations, so they compare only between sites with like neighbours, and to about 0.03 electron. A positive imbalance makes Vzz more positive, but uneven p orbitals, which aren't counted, often outweigh it.", "The gradient at Ir1, Ir2 and Ir3 is less sure than the known error says.", "At Y, In, Si1 and Si2, a coarser mesh of k-points may change the gradient by up to a quarter, or by 0.04 × 10²¹ V/m² where it is small."]}, "run_times": {"this_property": ["r²SCAN single point with electric field gradients (10 atoms, 2,250 k-points): 1.9 min on 4 vCPUs (Intel Xeon).", "r²SCAN single point with electric field gradients on a coarser k-mesh as a check (10 atoms, 1,024 k-points): 1.8 min on 4 vCPUs (Intel Xeon).", "r²SCAN single point (10 atoms, 486 k-points): 36 s on 4 vCPUs (AMD EPYC).", "Together these used 17 vCPU-minutes."]}}